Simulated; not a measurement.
{"formula": "Ti2ZnN", "space_group": "Cmcm", "property": "optical response and colour of a metal", "method": {"name": "r²SCAN", "program": "dft", "known_error": "In our tests on 21 metals, its reflectance near 633 nm missed the measured one by 4 percentage points in the median, but by 19 to 28 in copper, TiN and AuAl₂, and in an earlier test by 38 in VN."}, "notes": ["The spectrum is that of independent particles, without local fields or spin–orbit coupling. The free electrons' damping isn't calculated, but taken as 0.1 eV. The transitions between bands are smeared by 0.1 eV, and their lifetimes, which would smooth peaks and dips, are left out.", "A reflectance is a flat surface's at normal incidence, and the colour is that of its mirror reflection in daylight. They and ε are means over polarisations. The film is free-standing and has that mean ε, and the sunlight is AM1.5G. The sphere is far smaller than the wavelength, and a value for a range is a mean over photon energy.", "The lowest plasmon is taken as the first energy at which ε₁ rises through zero with an ε₂ under 2, or under 5 if that zero is sharp. The strongest peak of energy loss can lie far higher. Over 8 eV ε₁ often grazes zero, so the plasmon can be many eV wide, and another zero could have counted. Its energy hasn't been tested against measurement."], "values": {"unscreened_plasma_energy_of_free_electrons_eV": 3.08, "least_unscreened_plasma_energy_over_polarisations_eV": 2.47, "polarisation_of_plasmon_and_onset": "along a", "lowest_plasmon_eV": 15.73, "interband_onset_eV": null, "reflectance_percent": {"450 nm": 50, "550 nm": 53, "633 nm": 52, "650 nm": 53}, "permittivity_at_633_nm": {"ε1": 2.5, "ε2": 20}, "interband_ε2": {"0.5 eV": 49, "0.75 eV": 41, "1 eV": 32, "1.25 eV": 27, "1.5 eV": 26, "2 eV": 20, "3 eV": 13, "5 eV": 10}, "colour_CIELAB": {"L*": 78, "a*": -2, "b*": 3, "C*": 3}, "sunlight_absorbed_by_an_opaque_piece_percent": 45, "daylight_through_a_10_nm_film_percent": 23, "width_of_hyperbolic_range_eV": 0.0, "absorption_of_a_small_sphere_in_water_um2_per_um3": {"400 to 700 nm": 16, "700 to 1350 nm": 5.0}, "mean_interband_ε2_from_800_to_2500_nm": 34}, "structure": {"cell": {"a": 2.992, "b": 16.233, "c": 4.145}, "sites": [["Ti", "4c", 0, 0.1121, 0.25], ["Ti", "4c", 0, 0.2888, 0.25], ["Zn", "4c", 0, 0.4597, 0.25], ["N", "4c", 0, 0.6997, 0.25]], "relaxed_in": "r²SCAN", "starting_structure": "a calculated one from the Materials Project"}, "ground_state": {"method": "r²SCAN", "program": "dft", "energy_above_hull_meV_per_atom": 0, "magnetic_order": "none"}, "notes_on_the_results": {"notes": ["The free electrons' plasma energy is 3.08 eV (3.8 along a, 2.5 along b and 2.8 along c). The plasmon is given for light polarised along a, where the crystal conducts best. That polarisation's ε₁ first rises through zero at 1.34 eV, but with an ε₂ of 28 that is too damped to count as a plasmon. The lowest zero that is sharp, or has little loss, is the plasmon at 15.73 eV.", "Up to 8 eV, the mean ε₂ of the transitions between bands has a local peak of 11 at 5.6 eV. For light polarised along a, the ε₂ of the transitions between bands is already over 1 at 0.3 eV, the lowest energy that is looked at, so no onset is given. A clear window, in which it stays under 1 just above the plasmon, is looked for only where the plasmon lies under 5 eV.", "At 633 nm, by axis, ε is −0.91 + 17i along a, 2.0 + 21i along b and 6.5 + 23i along c.", "Between 0.5 and 5 eV, a small sphere of it in water absorbs with its most prominent peak at 4.12 eV, where its cross-section for each volume is 46 μm² per μm³ and ε is −0.39 + 5.9i for the polarisation that absorbs most. The sphere's plasmon needs ε₁ near −3.5 and a small ε₂.", "From 0.31 eV to 1.34 eV, ε₁ is negative for one polarisation and positive for another, and that is the widest of several such stretches. But to count as hyperbolic it has to be larger in size than ε₂ in both, and no such range is 0.05 eV wide. Within that stretch it comes nearest at 0.47 eV, where ε is −23 + 69i along a, 17 + 49i along b and −6.5 + 58i along c."]}, "run_times": {"this_property": ["r²SCAN single point with independent-particle optics (8 atoms, 640 k-points, 53 empty bands): 25 min on 4 vCPUs (AMD EPYC)."]}}